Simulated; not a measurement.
{"formula": "SrHg2O2Cl2", "space_group": "P2_1/c", "property": "point defect", "of": {"defect": "interstitial H"}, "method": {"name": "HSE06 supercell at one k-point, with the atoms held where r²SCAN left them after a search in PBEsol, and corrected for its size", "program": "VASP 6.6.1, with our DFT code for the band gap and the permittivities, and pydefect 0.10.1 for the correction"}, "notes": ["Charges from +1 to −1 were calculated, in a supercell of 56 atoms whose images lie 10.9 Å apart. There, at one mean-value k-point, away from Γ, VASP relaxed 14 defect structures with PBEsol, and then, with r²SCAN, the best at each charge that the defect held. A relaxation stops, often at its first step in the second functional, once it is predicted to gain under 4 meV more in the first or 8 meV in the second, and that gain is counted. One that runs out of steps may have up to 50 meV left. The size correction (after Kumagai and Oba) uses a static permittivity of 9.7 to 10.9 by axis.", "Only its likeliest places were calculated, so a lower one may have been missed. Only the nearest neighbours are listed, so longer bonds may be left out.", "The remaining notes are on the crystal's structure and ground state.", "The gap in r²SCAN is typically 20 to 30% too narrow, by our tests."], "caution": "Some of these results are doubtful; see the notes after them.", "values": {"host_band_gap_eV": 3.08, "stable_charges": [1, 0], "further_charges_may_be_stable": true, "transition_levels": [{"charges": "+1/0", "above_valence_band_eV": 2.73, "below_conduction_band_eV": 0.36}]}, "structure": {"cell": {"a": 8.297, "b": 7.103, "c": 11.597, "beta": 122.32}, "sites": [["Sr", "4e", 0.1523, 0.1236, 0.3752], ["Hg", "4e", 0.233, 0.5629, 0.6051], ["Hg", "4e", 0.397, 0.6696, 0.3658], ["O", "4e", 0.1522, 0.6827, 0.7288], ["O", "4e", 0.3266, 0.0767, 0.9972], ["Cl", "4e", 0.0924, 0.1777, 0.6273], ["Cl", "4e", 0.4572, 0.6024, 0.1137]], "relaxed_in": "r²SCAN", "starting_structure": "a calculated one from the Materials Project"}, "ground_state": {"method": "r²SCAN", "program": "our DFT code", "energy_above_hull_meV_per_atom": 0, "magnetic_order": "none"}, "notes_on_the_results": {"notes": ["VASP then ran HSE06 on four of the defect's structures and on the perfect cell, with the atoms held. Those are the states that were stable in r²SCAN or might become so, and the hybrid hasn't tested any other charge. The valence-band top is the perfect cell's highest level, moved by r²SCAN's step from its k-point to the true top, and the gap of 3.1 eV is HSE06's by our DFT code. These values leave out spin–orbit coupling, which narrows the ground state's gap by 0.03 eV.", "As the Fermi level rises through the gap, the defect's charge goes from +1 to 0. (+1/0) lies 2.73 eV above the valence-band top and 0.36 eV below the conduction-band bottom. No negative state was found to be stable in the gap (but no starting structure put a second electron into the first one's distortion).", "Counting from the valence-band top, the study from r²SCAN's energies, in the same gap, has (+1/0) at 2.48 eV. That study's energy at a charge of 0 isn't plain r²SCAN's, whose self-interaction tends to spread a carrier. The trapped electron's energy is taken from its orbital, as calculated in the same structure without that carrier. Not all of that study's levels are settled.", "At a charge of +1, it has 1 O at 0.98 Å. At a charge of 0, with one unpaired electron and 66% of the atoms' spin on one Hg and one O, it has 1 O at 0.99 Å.", "With self-interaction taken out, the study in r²SCAN traps an electron 0.60 eV from the conduction-band bottom, at a charge of 0. Methods can differ by half an eV or more on such a carrier, even on one structure.", "HSE06 often makes so wide a gap too narrow, by a few tenths of an eV or, in the widest, by over 2 eV, so levels may lie further from one edge or both than is given, and one just inside the true gap may be missed."], "on_the_method": {"known_error": "This sort of defect wasn't checked systematically, but donors' levels deeper than 0.1 eV were 0.3 eV from measured ones on average, and anion vacancies' 0.5 eV."}}, "run_times": {"this_property": ["Our DFT code, r²SCAN single point (28 atoms, 18 k-points): 21 s on 4 vCPUs (Intel Xeon).", "Our DFT code, HSE06 single point with band energies (28 atoms, 18 k-points, bands at 1 k-point): 3.6 min on 32 vCPUs (Intel Xeon).", "Our DFT code, r²SCAN single point with band energies (28 atoms, 36 k-points, bands at 4 k-points): 13 s on 16 vCPUs (AMD EPYC).", "Our DFT code, r²SCAN DFPT Γ-point phonons, permittivity and Born charges with their ground state (28 atoms, 36 k-points, further k-points of its own for the field's response): 4.4 min on 16 vCPUs (Intel Xeon).", "pydefect, finite-size charge corrections, 23 runs: 2 to 4 s each on 4 vCPUs, summing to 56 s.", "Its runs, timed or not, include those on the perfect crystal, and the semilocal search for the defect's structures."]}}